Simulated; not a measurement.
{"series": "Responses to fields and strains: Al0.83Sc0.17N with n anion vacancies and n cation vacancies, in a cell of 48 formula units, stress-free", "what_changes": "the number n", "about": "These values are gathered from the members' own records, and the series may have further members that aren't given here. A pair of members is compared in the methods that have both. The methods disagree on it if two put it in opposite orders, each by more than any stated margin, and it's otherwise too close to tell if one is within that margin. Signs are counted likewise. A percentage is null where the mean size is within the margin. Agreement between methods doesn't show that they're right.", "quantities": [{"quantity": "the wurtzite phase's static permittivity along c", "methods_and_checks": ["DFT, for one domain at 0 K, from structures that the learned potential PET-MAD proposed. Each functional has its own relaxations. Against measurements, the static permittivity of stress-free cells in r²SCAN+rVV10 had errors of −35 to +15% (9 values) in AlN and its alloys."], "members": [{"member": "n = 0 (Al40Sc8N48)", "r²SCAN+rVV10": 10.92, "r²SCAN": 10.94, "PBEsol": 11.66, "LDA": 11.41, "HSE06": 10.86}, {"member": "n = 1 (Al39Sc8N47)", "r²SCAN+rVV10": 11.48, "r²SCAN": 11.44, "PBEsol": 12.29, "LDA": 12.06, "HSE06": 11.26}, {"member": "n = 2 (Al38Sc8N46)", "r²SCAN+rVV10": 12.79, "r²SCAN": 12.68, "PBEsol": 13.62, "LDA": 13.4, "HSE06": 12.39}], "agreement": {"margin": 0.05, "all methods": {"on_each_member's_sign": {"agree": 3, "disagree": 0}, "on_each_pair's_order": {"agree": 3, "disagree": 0}}, "r²SCAN against r²SCAN+rVV10": {"on_each_member's_sign": {"agree": 3, "disagree": 0}, "on_each_pair's_order": {"agree": 3, "disagree": 0}, "mean_difference": -0.0433, "mean_absolute_difference_as_percent_of_the_mean_size": 0.5, "mean_absolute_difference_in_changes_between_members_as_percent_of_their_mean_size": 7.0}, "PBEsol against r²SCAN+rVV10": {"on_each_member's_sign": {"agree": 3, "disagree": 0}, "on_each_pair's_order": {"agree": 3, "disagree": 0}, "mean_difference": 0.793, "mean_absolute_difference_as_percent_of_the_mean_size": 6.8, "mean_absolute_difference_in_changes_between_members_as_percent_of_their_mean_size": 4.8}, "LDA against r²SCAN+rVV10": {"on_each_member's_sign": {"agree": 3, "disagree": 0}, "on_each_pair's_order": {"agree": 3, "disagree": 0}, "mean_difference": 0.56, "mean_absolute_difference_as_percent_of_the_mean_size": 4.8, "mean_absolute_difference_in_changes_between_members_as_percent_of_their_mean_size": 6.4}, "HSE06 against r²SCAN+rVV10": {"on_each_member's_sign": {"agree": 3, "disagree": 0}, "on_each_pair's_order": {"agree": 3, "disagree": 0}, "mean_difference": -0.227, "mean_absolute_difference_as_percent_of_the_mean_size": 1.9, "mean_absolute_difference_in_changes_between_members_as_percent_of_their_mean_size": 18.2}}}, {"quantity": "the wurtzite phase's e33, in C/m²", "methods_and_checks": ["DFT, for one domain at 0 K, from structures that the learned potential PET-MAD proposed. Each functional has its own relaxations. Against measurements, the constants e of stress-free cells in r²SCAN+rVV10 had errors of −13 to +24% (14 values) in AlN and its alloys."], "members": [{"member": "n = 0 (Al40Sc8N48)", "r²SCAN+rVV10": 1.99, "r²SCAN": 1.92, "PBEsol": 2.08, "LDA": 2.18, "HSE06": 2.01}, {"member": "n = 1 (Al39Sc8N47)", "r²SCAN+rVV10": 2.07, "r²SCAN": 1.99, "PBEsol": 2.17, "LDA": 2.28, "HSE06": 2.07}, {"member": "n = 2 (Al38Sc8N46)", "r²SCAN+rVV10": 2.15, "r²SCAN": 2.09, "PBEsol": 2.29, "LDA": 2.39, "HSE06": 2.18}], "agreement": {"margin": 0.015, "all methods": {"on_each_member's_sign": {"agree": 3, "disagree": 0}, "on_each_pair's_order": {"agree": 3, "disagree": 0}}, "r²SCAN against r²SCAN+rVV10": {"on_each_member's_sign": {"agree": 3, "disagree": 0}, "on_each_pair's_order": {"agree": 3, "disagree": 0}, "mean_difference": -0.07, "mean_absolute_difference_as_percent_of_the_mean_size": 3.4, "mean_absolute_difference_in_changes_between_members_as_percent_of_their_mean_size": 12.5}, "PBEsol against r²SCAN+rVV10": {"on_each_member's_sign": {"agree": 3, "disagree": 0}, "on_each_pair's_order": {"agree": 3, "disagree": 0}, "mean_difference": 0.11, "mean_absolute_difference_as_percent_of_the_mean_size": 5.3, "mean_absolute_difference_in_changes_between_members_as_percent_of_their_mean_size": 31.3}, "LDA against r²SCAN+rVV10": {"on_each_member's_sign": {"agree": 3, "disagree": 0}, "on_each_pair's_order": {"agree": 3, "disagree": 0}, "mean_difference": 0.213, "mean_absolute_difference_as_percent_of_the_mean_size": 10.3, "mean_absolute_difference_in_changes_between_members_as_percent_of_their_mean_size": 31.3}, "HSE06 against r²SCAN+rVV10": {"on_each_member's_sign": {"agree": 3, "disagree": 0}, "on_each_pair's_order": {"agree": 3, "disagree": 0}, "mean_difference": 0.0167, "mean_absolute_difference_as_percent_of_the_mean_size": 0.8, "mean_absolute_difference_in_changes_between_members_as_percent_of_their_mean_size": 18.8}}}, {"quantity": "the wurtzite phase's d33 with its plane clamped, in pm/V", "methods_and_checks": ["DFT, for one domain at 0 K, from structures that the learned potential PET-MAD proposed. Each functional has its own relaxations. Against measurements, the constants d of stress-free cells in r²SCAN+rVV10 had errors of −22 to +28% (9 values) in AlN and its alloys."], "members": [{"member": "n = 0 (Al40Sc8N48)", "r²SCAN+rVV10": 6.98, "r²SCAN": 6.71, "PBEsol": 7.99, "LDA": 8.1, "HSE06": 7.11}, {"member": "n = 1 (Al39Sc8N47)", "r²SCAN+rVV10": 8.36, "r²SCAN": 7.92, "PBEsol": 9.72, "LDA": 9.95, "HSE06": 8.41}, {"member": "n = 2 (Al38Sc8N46)", "r²SCAN+rVV10": 10.13, "r²SCAN": 9.73, "PBEsol": 12.12, "LDA": 12.28, "HSE06": 10.39}], "agreement": {"margin": 0.05, "all methods": {"on_each_member's_sign": {"agree": 3, "disagree": 0}, "on_each_pair's_order": {"agree": 3, "disagree": 0}}, "r²SCAN against r²SCAN+rVV10": {"on_each_member's_sign": {"agree": 3, "disagree": 0}, "on_each_pair's_order": {"agree": 3, "disagree": 0}, "mean_difference": -0.37, "mean_absolute_difference_as_percent_of_the_mean_size": 4.4, "mean_absolute_difference_in_changes_between_members_as_percent_of_their_mean_size": 5.4}, "PBEsol against r²SCAN+rVV10": {"on_each_member's_sign": {"agree": 3, "disagree": 0}, "on_each_pair's_order": {"agree": 3, "disagree": 0}, "mean_difference": 1.45, "mean_absolute_difference_as_percent_of_the_mean_size": 17.1, "mean_absolute_difference_in_changes_between_members_as_percent_of_their_mean_size": 31.1}, "LDA against r²SCAN+rVV10": {"on_each_member's_sign": {"agree": 3, "disagree": 0}, "on_each_pair's_order": {"agree": 3, "disagree": 0}, "mean_difference": 1.62, "mean_absolute_difference_as_percent_of_the_mean_size": 19.1, "mean_absolute_difference_in_changes_between_members_as_percent_of_their_mean_size": 32.7}, "HSE06 against r²SCAN+rVV10": {"on_each_member's_sign": {"agree": 3, "disagree": 0}, "on_each_pair's_order": {"agree": 3, "disagree": 0}, "mean_difference": 0.147, "mean_absolute_difference_as_percent_of_the_mean_size": 1.7, "mean_absolute_difference_in_changes_between_members_as_percent_of_their_mean_size": 6.7}}}, {"quantity": "the wurtzite phase's thickness coupling kt², in %", "methods_and_checks": ["DFT, for one domain at 0 K, from structures that the learned potential PET-MAD proposed. Each functional has its own relaxations. Against measurements, the coupling of stress-free cells in r²SCAN+rVV10 had errors of −4 to +94% (7 values) in AlN and its alloys."], "members": [{"member": "n = 0 (Al40Sc8N48)", "r²SCAN+rVV10": 12.6, "r²SCAN": 11.8, "PBEsol": 13.8, "LDA": 14.9, "HSE06": 12.9}, {"member": "n = 1 (Al39Sc8N47)", "r²SCAN+rVV10": 14.6, "r²SCAN": 13.4, "PBEsol": 16.2, "LDA": 17.5, "HSE06": 14.9}, {"member": "n = 2 (Al38Sc8N46)", "r²SCAN+rVV10": 16.2, "r²SCAN": 15.3, "PBEsol": 18.7, "LDA": 19.8, "HSE06": 17.1}], "agreement": {"margin": 0.15, "all methods": {"on_each_member's_sign": {"agree": 3, "disagree": 0}, "on_each_pair's_order": {"agree": 3, "disagree": 0}}, "r²SCAN against r²SCAN+rVV10": {"on_each_member's_sign": {"agree": 3, "disagree": 0}, "on_each_pair's_order": {"agree": 3, "disagree": 0}, "mean_difference": -0.967, "mean_absolute_difference_as_percent_of_the_mean_size": 6.7, "mean_absolute_difference_in_changes_between_members_as_percent_of_their_mean_size": 11.1}, "PBEsol against r²SCAN+rVV10": {"on_each_member's_sign": {"agree": 3, "disagree": 0}, "on_each_pair's_order": {"agree": 3, "disagree": 0}, "mean_difference": 1.77, "mean_absolute_difference_as_percent_of_the_mean_size": 12.2, "mean_absolute_difference_in_changes_between_members_as_percent_of_their_mean_size": 36.1}, "LDA against r²SCAN+rVV10": {"on_each_member's_sign": {"agree": 3, "disagree": 0}, "on_each_pair's_order": {"agree": 3, "disagree": 0}, "mean_difference": 2.93, "mean_absolute_difference_as_percent_of_the_mean_size": 20.3, "mean_absolute_difference_in_changes_between_members_as_percent_of_their_mean_size": 36.1}, "HSE06 against r²SCAN+rVV10": {"on_each_member's_sign": {"agree": 3, "disagree": 0}, "on_each_pair's_order": {"agree": 3, "disagree": 0}, "mean_difference": 0.5, "mean_absolute_difference_as_percent_of_the_mean_size": 3.5, "mean_absolute_difference_in_changes_between_members_as_percent_of_their_mean_size": 16.7}}}, {"quantity": "the wurtzite phase's C33, in GPa", "methods_and_checks": ["DFT, for one domain at 0 K, from structures that the learned potential PET-MAD proposed. Each functional has its own relaxations. Against measurements, the stiffness of stress-free cells in r²SCAN+rVV10 had errors of −16 to +14% (19 values) in AlN and its alloys."], "members": [{"member": "n = 0 (Al40Sc8N48)", "r²SCAN+rVV10": 285.0, "r²SCAN": 287.0, "PBEsol": 260.0, "LDA": 269.0, "HSE06": 283.0}, {"member": "n = 1 (Al39Sc8N47)", "r²SCAN+rVV10": 248.0, "r²SCAN": 251.0, "PBEsol": 223.0, "LDA": 229.0, "HSE06": 246.0}, {"member": "n = 2 (Al38Sc8N46)", "r²SCAN+rVV10": 213.0, "r²SCAN": 215.0, "PBEsol": 189.0, "LDA": 194.0, "HSE06": 210.0}], "agreement": {"margin": 1.5, "all methods": {"on_each_member's_sign": {"agree": 3, "disagree": 0}, "on_each_pair's_order": {"agree": 3, "disagree": 0}}, "r²SCAN against r²SCAN+rVV10": {"on_each_member's_sign": {"agree": 3, "disagree": 0}, "on_each_pair's_order": {"agree": 3, "disagree": 0}, "mean_difference": 2.33, "mean_absolute_difference_as_percent_of_the_mean_size": 0.9, "mean_absolute_difference_in_changes_between_members_as_percent_of_their_mean_size": 1.4}, "PBEsol against r²SCAN+rVV10": {"on_each_member's_sign": {"agree": 3, "disagree": 0}, "on_each_pair's_order": {"agree": 3, "disagree": 0}, "mean_difference": -24.7, "mean_absolute_difference_as_percent_of_the_mean_size": 9.9, "mean_absolute_difference_in_changes_between_members_as_percent_of_their_mean_size": 1.4}, "LDA against r²SCAN+rVV10": {"on_each_member's_sign": {"agree": 3, "disagree": 0}, "on_each_pair's_order": {"agree": 3, "disagree": 0}, "mean_difference": -18.0, "mean_absolute_difference_as_percent_of_the_mean_size": 7.2, "mean_absolute_difference_in_changes_between_members_as_percent_of_their_mean_size": 4.2}, "HSE06 against r²SCAN+rVV10": {"on_each_member's_sign": {"agree": 3, "disagree": 0}, "on_each_pair's_order": {"agree": 3, "disagree": 0}, "mean_difference": -2.33, "mean_absolute_difference_as_percent_of_the_mean_size": 0.9, "mean_absolute_difference_in_changes_between_members_as_percent_of_their_mean_size": 1.4}}}]}